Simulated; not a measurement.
{"formula": "HfRhZn11", "space_group": "C2/m", "property": "optical response and colour of a metal", "method": {"name": "r²SCAN", "program": "dft", "known_error": "In our tests on 21 metals, its reflectance near 633 nm missed the measured one by 4 percentage points in the median, but by 19 to 28 in copper, TiN and AuAl₂, and in an earlier test by 38 in VN."}, "notes": ["The spectrum is that of independent particles, without local fields or spin–orbit coupling. The free electrons' damping isn't calculated, but taken as 0.1 eV. The transitions between bands are smeared by 0.1 eV, and their lifetimes, which would smooth peaks and dips, are left out.", "A reflectance is a flat surface's at normal incidence, and the colour is that of its mirror reflection in daylight. They and ε are means over polarisations. The film is free-standing and has that mean ε, and the sunlight is AM1.5G. The sphere is far smaller than the wavelength, and a value for a range is a mean over photon energy. The dip is the lowest clear local minimum from 390 to 750 nm, and its place is only rough.", "The lowest plasmon is taken as the first energy at which ε₁ rises through zero with an ε₂ under 2, or under 5 if that zero is sharp. The strongest peak of energy loss can lie far higher. Over 8 eV ε₁ often grazes zero, so the plasmon can be many eV wide, and another zero could have counted. Its energy hasn't been tested against measurement."], "values": {"unscreened_plasma_energy_of_free_electrons_eV": 4.41, "least_unscreened_plasma_energy_over_polarisations_eV": 4.1, "polarisation_of_plasmon_and_onset": "in the direction in which the crystal conducts best", "lowest_plasmon_eV": 13.63, "interband_onset_eV": null, "reflectance_percent": {"450 nm": 52, "550 nm": 54, "633 nm": 56, "650 nm": 58}, "permittivity_at_633_nm": {"ε1": -3.5, "ε2": 18}, "dip_in_reflectance": {"wavelength_nm": 490, "reflectance_percent": 51}, "interband_ε2": {"0.5 eV": 107, "0.75 eV": 70, "1 eV": 49, "1.25 eV": 33, "1.5 eV": 25, "2 eV": 18, "3 eV": 19, "5 eV": 7.8}, "plasmonic_quality_−ε1/ε2_at_633_nm": 0.2, "colour_CIELAB": {"L*": 78, "a*": 2, "b*": 2, "C*": 3}, "sunlight_absorbed_by_an_opaque_piece_percent": 36, "daylight_through_a_10_nm_film_percent": 24, "width_of_hyperbolic_range_eV": 0.0, "absorption_of_a_small_sphere_in_water_um2_per_um3": {"400 to 700 nm": 14, "700 to 1350 nm": 4.5}, "mean_interband_ε2_from_800_to_2500_nm": 52}, "structure": {"cell": {"a": 5.05, "b": 12.282, "c": 6.557, "beta": 111.58}, "sites": [["Hf", "2a", 0, 0, 0], ["Rh", "2c", 0, 0, 0.5], ["Zn", "2d", 0, 0.5, 0.5], ["Zn", "4e", 0.25, 0.25, 0], ["Zn", "8j", 0.1029, 0.3945, 0.2098], ["Zn", "8j", 0.16, 0.1736, 0.3511]], "relaxed_in": "r²SCAN", "starting_structure": "a calculated one from the Alexandria database"}, "ground_state": {"method": "r²SCAN", "program": "dft", "energy_above_hull_meV_per_atom": 59, "magnetic_order": "none"}, "notes_on_the_results": {"notes": ["The free electrons' plasma energy is 4.41 eV (4.8 at 12° from c, 4.3 at 34° from a and 4.1 along b). The plasmon is given for light polarised in the direction in which the crystal conducts best. That polarisation's ε₁ first rises through zero at 2.35 eV, but with an ε₂ of 16 that is too damped to count as a plasmon. The lowest zero that is sharp, or has little loss, is the plasmon at 13.63 eV.", "For light polarised in the direction in which the crystal conducts best, the ε₂ of the transitions between bands is already over 1 at 0.3 eV, the lowest energy that is looked at, so no onset is given. A clear window, in which it stays under 1 just above the plasmon, is looked for only where the plasmon lies under 5 eV.", "At 633 nm, by axis, ε is −7.7 + 18i at 3° from a, −3.3 + 18i nearly perpendicular to the ab plane and 0.38 + 17i along b. Depending on the polarisation, the reflectance runs from 51 to 61%, a contrast of 10 points.", "The absorption of a small sphere of it in water has no strong, clear peak between 0.5 and 5 eV, but rises to 60 μm² per μm³ by 5 eV. The sphere's plasmon needs ε₁ near −3.5 and a small ε₂.", "From 1.95 eV to 3.19 eV, ε₁ is negative for one polarisation and positive for another. But to count as hyperbolic it has to be larger in size than ε₂ in both, and no such range is 0.05 eV wide. Within that stretch it comes nearest at 3.05 eV, where ε is −2.8 + 19i at 4° from a and 3.3 + 22i along b."]}, "run_times": {"this_property": ["r²SCAN single point with independent-particle optics (13 atoms, 375 k-points, 159 bands, k·p interpolation between the k-points): 90 s on 16 vCPUs (Intel Xeon)."]}}